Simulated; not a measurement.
{"formula": "KTh2(PO4)3", "space_group": "C2/c", "property": "relaxed structure and formation energy", "method": {"name": "r²SCAN", "program": "our DFT code", "known_error": "On oxides and halides in our tests, it missed measured formation enthalpies by 0.07 eV per atom and volumes by 1% on average. Its competing phases and elements may have used any of our builds. Put on one zero, their energies agreed within 0.13 meV per atom in nine of ten, but about one magnetic run in fifty ended in another state."}, "notes": ["The values with spin–orbit coupling rest on a further run, with no atom moved. All the others leave it out. In our tests on ThN and ThTe, the coupling raised the formation energy by 0.01 eV per atom in our DFT code, but by 0.06 and 0.03 in VASP.", "The hull is built from a list of measured and predicted phases of these elements, in the same method. Most of those were relaxed by a learned potential and then loosely by DFT, which in a few left the potential's cell as it was.", "In our tests the cohesive energies of Th to Cm missed by up to 1 eV per atom.", "A label such as P1 counts that element's sites, in the structure's order.", "The formation energy is relative to bcc K, fcc Th, black P (measured enthalpies usually start from red P or else from white P, which lies higher) and O₂ molecules.", "Our list of phases has no other structure of this formula, so none was compared.", "Thorium has no stable isotope, so this crystal is radioactive.", "The gap in r²SCAN is typically 20 to 30% too narrow, by our tests."], "values": {"formation_energy_eV_per_atom": -3.142, "energy_above_hull_meV_per_atom": 0, "cohesive_energy_eV_per_atom": 6.31, "band_gap_eV": 5.34, "gap_is_direct": false, "least_direct_gap_eV": 5.35, "density_g_per_cm3": 5.4, "volume_Å3_per_atom": 13.46, "magnetic_order": "none", "formation_energy_with_spin_orbit_eV_per_atom": -3.142, "band_gap_with_spin_orbit_eV": 5.34, "least_direct_gap_with_spin_orbit_eV": 5.35, "dimensions_of_bonding": 3, "is_polar": false, "nearest_neighbours_Å": {"P–O": 1.52, "Th–O": 2.35, "K–O": 2.77}, "neighbours": {"K": "10 O at 2.77 to 3.53 Å [4 more O at 3.92 to 3.96 Å]", "Th": "9 O at 2.35 to 2.64 Å", "P1 and P2": "4 O at 1.52 to 1.56 Å", "O1": "1 P at 1.53 Å, 1 Th at 2.45 Å and 2 K at 2.89 and 3.16 Å", "O2": "1 P at 1.55 Å, 2 Th at 2.51 and 2.64 Å and 1 K at 2.84 Å", "O3": "1 P at 1.52 Å, 1 Th at 2.38 Å and 1 K at 2.77 Å", "O4": "1 P at 1.52 Å, 1 Th at 2.35 Å and 1 K at 3.53 Å", "O5 and O6": "1 P at 1.55 to 1.56 Å and 2 Th at 2.46 to 2.53 Å"}, "shortest_distances_of_other_pairs_Å": {"K–P": 3.43}, "lowest_mixture_of_other_formulas": [{"formula": "Th4(PO4)4(P2O7)", "space_group": "Pmc2_1", "share_of_atoms": 0.611, "formation_energy_eV_per_atom": -3.131, "structure_is_from": "the Materials Project"}, {"formula": "K2Th(PO4)2", "space_group": "P2_1/c", "share_of_atoms": 0.361, "formation_energy_eV_per_atom": -2.949, "structure_is_by_analogy": true}, {"formula": "ThO2", "space_group": "Fm-3m", "share_of_atoms": 0.028, "formation_energy_eV_per_atom": -4.194, "structure_is_from": "the Materials Project"}], "energy_above_that_mixture_meV_per_atom": -47}, "measured": ["Measured at an unlisted temperature: a = 17.570 Å, b = 6.863 Å, c = 8.138 Å and β = 101.77° (Documenta Chemica Yugoslavica. Croatica Chemica Acta 40, 147, 1968; COD 1542058). The relaxed volume is 0.8% larger. In the measured cell, the relaxed fractional coordinates put every atom within 0.16 Å of its measured place.", "Measured on KTh2(PO4)3 (monoclinic, Cc): density 5.451 g/cm³ (X-ray diffraction).", "Measured: volume 13.34 Å³/atom (diffraction)."], "structure": {"cell": {"a": 17.691, "b": 6.862, "c": 8.155, "beta": 101.89}, "sites": [["K", "4e", 0, 0.0993, 0.25], ["Th", "8f", 0.1538, 0.4071, 0.0341], ["P", "4e", 0, 0.5995, 0.25], ["P", "8f", 0.1903, 0.0882, 0.6847], ["O", "8f", 0.0256, 0.2787, 0.9093], ["O", "8f", 0.0714, 0.4697, 0.2457], ["O", "8f", 0.1419, 0.0967, 0.1569], ["O", "8f", 0.154, 0.2534, 0.5713], ["O", "8f", 0.2027, 0.151, 0.8723], ["O", "8f", 0.2249, 0.4523, 0.3296]], "relaxed_in": "r²SCAN", "before_relaxation": {"source": "a measured one from the Crystallography Open Database", "space_group": "C2/c", "cell": {"a": 17.57, "b": 6.863, "c": 8.138, "beta": 101.77}, "sites": [["K", "4e", 0, 0.1006, 0.25], ["Th", "8f", 0.1539, 0.4073, 0.0343], ["P", "4e", 0, 0.5986, 0.25], ["P", "8f", 0.1894, 0.0884, 0.6852], ["O", "8f", 0.0215, 0.2829, 0.9148], ["O", "8f", 0.0686, 0.4744, 0.2423], ["O", "8f", 0.1409, 0.0963, 0.1552], ["O", "8f", 0.1537, 0.269, 0.5856], ["O", "8f", 0.2006, 0.1538, 0.8753], ["O", "8f", 0.2263, 0.4541, 0.3354]]}}, "notes_on_the_results": {"notes": ["DFT reaches this structure both by itself and after a learned potential has taken the relaxation's first steps. No distortion of lower symmetry was looked for, except any that an order of spins or orbitals brings, so the crystal may be unstable against one.", "Through its 9 O, Th shares edges with 3 Th and 2 P, and corners with 5 P. Through its 4 O, P1 shares edges with 2 Th, and corners with 2 Th. Through its 4 O, P2 shares an edge with 1 Th, and corners with 4 Th. That count leaves out K.", "The relaxed crystal is itself among the listed phases, one from the Materials Project, and the Materials Project or the COD lists a sample in its space group.", "No moments survive from a start with parallel spins.", "The band gap is indirect, from Γ to a point near k = (0.5, 0, −0.27). At their nearest, the two edges' k-points lie 0.25 Å⁻¹ apart. The least direct gap lies at Γ. Here k is in the reciprocal axes of the conventional cell."]}, "run_times": {"relaxation_and_ground_state": ["The learned potential PET-MAD, first guess at the structure, which DFT may not use (36 atoms): 15 s on 4 vCPUs (AMD EPYC).", "Our DFT code, r²SCAN single point, 2 runs (36 atoms, 30 k-points, spin-polarised): 14 to 15 s each on 16 vCPUs.", "Our DFT code, r²SCAN single point, 2 runs (36 atoms): 15 s (15 k-points) and 42 s (100 k-points) on 4 vCPUs (Intel Xeon 6975P-C).", "Our DFT code, r²SCAN relaxation (36 atoms, 30 k-points, 8 steps): 15 s on 16 vCPUs (AMD EPYC).", "Our DFT code, r²SCAN relaxation (36 atoms, 15 k-points, 6 steps): 25 s on 4 vCPUs (Intel Xeon 6975P-C).", "Our DFT code, r²SCAN single point with band energies, 2 runs (36 atoms, 30 k-points): 51 s (bands at 16 k-points) and 52 s (bands at 65 k-points) on 4 vCPUs.", "Our DFT code, r²SCAN+SOC single point with band energies (36 atoms, 15 k-points, bands at 11 k-points): 91 s on 4 vCPUs (Intel Xeon Platinum 8259CL).", "Together these used 31 vCPU-minutes."]}}